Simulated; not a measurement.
{"formula": "Cd4Te2SeS", "space_group": "I-42m", "property": "point defect", "of": {"defect": "Se vacancy"}, "method": {"name": "DD-RSH-CAM supercell at one k-point, with the atoms held where r²SCAN+rVV10 left them after a search in PBEsol, and corrected for its size", "program": "VASP 6.6.1, with our DFT code for the band gap and the permittivities, and pydefect 0.10.1 for the correction", "known_error": "Seven anion vacancies' levels were 0.2 eV from measured ones on average."}, "notes": ["Charges from +2 to 0 were calculated, in a supercell of 48 atoms whose images lie 11.7 Å apart. There, at one mean-value k-point, away from Γ, VASP relaxed seven defect structures with PBEsol, and then, with r²SCAN+rVV10, the best at each charge that the defect held. A relaxation stops, often at its first step in the second functional, once it is predicted to gain under 4 meV more in the first or 8 meV in the second, and that gain is counted. One that runs out of steps may have up to 50 meV left. The size correction (after Kumagai and Oba) uses a static permittivity of 10.2 to 10.3 by axis.", "The remaining notes are on the crystal's structure and ground state.", "Without spin–orbit coupling, a narrow gap in r²SCAN+rVV10 of a compound of Sb, Te, Hg or Tl can be too wide as well as too narrow.", "With spin–orbit coupling a gap in r²SCAN+rVV10 is usually too narrow, so it needn't be nearer the real one than the gap without."], "caution": "Some of these results are doubtful; see the notes after them.", "values": {"host_band_gap_eV": 1.76, "stable_charges": [2, 0], "further_charges_may_be_stable": true, "transition_levels": [{"charges": "+2/0", "above_valence_band_eV": 1.29, "below_conduction_band_eV": 0.47}]}, "structure": {"cell": {"a": 6.262, "c": 12.422}, "sites": [["Cd", "8i", 0.2426, 0.2426, 0.3871], ["Te", "4d", 0, 0.5, 0.25], ["Se", "2a", 0, 0, 0], ["S", "2b", 0, 0, 0.5]], "relaxed_in": "r²SCAN+rVV10", "starting_structure": "a calculated one from the Alexandria database"}, "ground_state": {"method": "r²SCAN+rVV10", "program": "our DFT code", "energy_above_hull_meV_per_atom": 26, "magnetic_order": "none"}, "notes_on_the_results": {"notes": ["VASP then ran DD-RSH-CAM on three of the defect's structures and on the perfect cell, with the atoms held. Those are the states that were stable in r²SCAN or might become so, and the hybrid hasn't tested any other charge. The valence-band top is the perfect cell's highest level, moved by r²SCAN's step from its k-point to the true top, and the gap of 1.8 eV is DD-RSH-CAM's by our DFT code. These values leave out spin–orbit coupling, which narrows the ground state's gap by 0.21 eV. DD-RSH-CAM's share of exact exchange falls from 100% at short range to 14% at long range, which is the inverse of the crystal's electronic permittivity, and is half way between at 0.4 Å.", "As the Fermi level rises through the gap, the defect's charge goes from +2 to 0. (+2/0) lies 1.29 eV above the valence-band top and 0.47 eV below the conduction-band bottom. It takes more than one electron at once (negative U), and there the charge +1 lies 0.41 eV higher by a hydrogen-like estimate. No negative state was found to be stable in the gap.", "Counting from the valence-band top, the study from r²SCAN+rVV10's energies, in HSE06's gap of 1.4 eV, has (+2/0) at 0.89 eV. That puts (+2/0) 0.49 eV below HSE06's conduction-band bottom.", "At a charge of +2, its 4 nearest Cd (at first 2.68 Å away) move about 0.8 Å outwards. At a charge of 0, its 4 nearest Cd (at first 2.68 Å away) move by up to 0.8 Å outwards and 0.7 Å inwards.", "No run was made at a negative charge, since the search stops where PBEsol shows no level of the defect's own for more electrons, so such a state isn't ruled out."]}, "run_times": {"this_property": ["Our DFT code, r²SCAN DFPT permittivity and Born charges with their ground state (8 atoms, 5×5×5 k-mesh, 9×9×9 k-mesh for the density and further k-points of its own for the field's response): 2.9 min on 4 vCPUs (Intel Xeon 6975P-C).", "Our DFT code, RPA@r²SCAN dielectric matrix at one q-point with its ground state (8 atoms, 4 k-points, 1,016 empty bands, 150 eV screening cutoff): 25 s on 16 vCPUs (AMD EPYC).", "Our DFT code, DD-RSH-CAM single point (8 atoms, 75 k-points): 67 s on 16 vCPUs (AMD EPYC).", "Our DFT code, DD-RSH-CAM's screened stand-in single point with band energies (8 atoms, 75 k-points, bands at 1 k-point): 74 s on 16 vCPUs (Intel Xeon).", "Our DFT code, r²SCAN single point, 2 runs (8 atoms): 8 s (36 k-points) and 11 s (147 k-points) on 4 vCPUs (Intel Xeon).", "Our DFT code, r²SCAN single point with band energies, 3 runs (8 atoms): from 9 s (5×5×5 k-mesh, bands at 3 k-points) to 32 s (5×5×5 k-mesh, bands at 61 k-points) on 4 vCPUs (Intel Xeon), summing to 52 s.", "Our DFT code, HSE06 single point with band energies (8 atoms, 75 k-points, bands at 1 k-point): 85 s on 16 vCPUs (Intel Xeon).", "Our DFT code, r²SCAN DFPT Γ-point phonons, permittivity and Born charges with their ground state (8 atoms, 5×5×5 k-mesh, 9×9×9 k-mesh for the density and further k-points of its own for the field's response): 3.0 min on 4 vCPUs (Intel Xeon 6975P-C).", "pydefect, finite-size charge corrections, 8 runs: 2 to 3 s each on 4 vCPUs, summing to 18 s.", "Its runs, timed or not, include those on the perfect crystal, and the semilocal search for the defect's structures."]}}